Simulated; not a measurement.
{"formula": "CuSCN", "space_group": "Pbca", "property": "each d shell's own U and V, and the gap and moments with them", "method": {"name": "linear response for U and V in r²SCAN, starting from the crystal as relaxed in r²SCAN", "program": "dft", "settings": {"element": "Cu"}, "run_in": "r²SCAN+U+V", "as_run": ["Linear response in the DFT code, in r²SCAN, gives this crystal no U. Cu has a full d shell, with every orbital at least 96% filled, and a full shell barely responds to a shift of its levels, so that a U from it would mean nothing."], "in_general": "U, the repulsion within a d shell, and V, that with the ligands' p shells, come from their occupations' response to shifted levels, self-consistently in r²SCAN, on the ground state's structure and magnetic order. A U belongs to its functional and orbitals, here the 2+ ions'. Gaps missed measured ones by 0.4 eV on average in chlorides, bromides and chalcogenides, and 1 in oxides. MnF₂'s is over 3 eV too narrow. The DFT code calculates the states, their responses and each U and V. Our own scripts take means, gaps and orbitals' shares from its outputs, and the middle of any V that it gives only as a range."}, "values": {"mean_U_by_linear_response_in_r²SCAN_in_eV": null, "mean_V_to_the_ligands_by_linear_response_in_r²SCAN_in_eV": null, "band_gap_by_r²SCAN+U+V_in_eV": null, "band_gap_by_r²SCAN+U_with_its_own_U_and_no_V_in_eV": null, "largest_moment_of_an_atom_by_r²SCAN+U+V_in_μB": null}, "structure": {"cell": {"a": 6.581, "b": 10.969, "c": 7.146}, "sites": [["Cu", "8c", 0.1411, 0.1858, 0.1534], ["C", "8c", 0.1379, 0.5755, 0.7956], ["N", "8c", 0.1186, 0.0221, 0.2336], ["S", "8c", 0.1698, 0.7149, 0.8814]], "relaxed_in": "r²SCAN", "starting_structure": "a calculated one from the Materials Project"}, "notes_on_the_results": {"notes": ["Linear response in the DFT code, in r²SCAN, gives this crystal no U. Cu has a full d shell, with every orbital at least 96% filled, and a full shell barely responds to a shift of its levels, so that a U from it would mean nothing."]}, "run_times": {"this_calculation": ["r²SCAN+U+V ground state (32 atoms, 4 k-points): 5 s on 32 vCPUs (Intel Xeon)."]}}